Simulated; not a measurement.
{"formula": "C6H10N3O11P2Tb", "space_group": "C2/c", "property": "Bader charges", "method": {"name": "r²SCAN+rVV10, with Bader's analysis of the density", "program": "our DFT code", "known_error": "In our tests on ten compounds of lanthanides with 4f in the core, our DFT code's charge on the lanthanide was 0.03 to 0.08 e higher than VASP's, and no other element's differed by more."}, "notes": ["Sites are numbered by element in the order of the structure's list, and are given only where an element's atoms differ by 0.05 e or more.", "A Bader charge is not an oxidation state: in a salt it's usually smaller, and in an alloy it also counts how the atoms share the space.", "Our own script averages the atoms' charges, and gives any maximum of the density on a bond between two like atoms of a non-metal or metalloid to those atoms.", "The remaining notes are on the crystal's structure and ground state.", "Tb is calculated as trivalent, with its 4f electrons held in the core, so their moment and levels are left out. Its PAW file is pslibrary's, regenerated with an added f projector that was set by agreement with VASP.", "Tb's filled 4f level can really lie above the anions' bands, and narrow the gap greatly.", "The gap in r²SCAN+rVV10 is usually too narrow, unless a real 4f level lies inside it."], "values": {"mean_charges_e": {"Tb": 2.37, "C": 0.52, "P": 3.68, "O": -1.21, "N": -0.57, "H": 0.22}, "charges_of_unlike_sites_e": {"C1": 0.33, "C2": -0.3, "C3": 1.54, "O1": -0.53, "O2": -0.59, "O3": -1.55, "O4": -1.29, "O5": -1.55, "O6": -1.43, "N1": 0.89, "N2": -1.3, "H1": 0.11, "H2": 0.13, "H3": 0.09, "H4": 0.64, "H5": 0.12}, "mean_basin_volumes_Å3": {"Tb": 13.2, "C": 7.7, "P": 3.5, "O": 16.2, "N": 9.1, "H": 5.0}}, "structure": {"cell": {"a": 13.523, "b": 10.637, "c": 9.899, "beta": 107.71}, "sites": [["Tb", "4e", 0, 0.1369, 0.25], ["C", "8f", 0.141, 0.2368, 0.9259], ["C", "8f", 0.1776, 0.2549, 0.6963], ["C", "8f", 0.1821, 0.2361, 0.0841], ["P", "8f", 0.1529, 0.0985, 0.6188], ["O", "4e", 0, 0.5364, 0.25], ["O", "8f", 0.063, 0.3589, 0.3481], ["O", "8f", 0.0768, 0.0323, 0.677], ["O", "8f", 0.1178, 0.2233, 0.15], ["O", "8f", 0.1252, 0.1134, 0.4605], ["O", "8f", 0.2392, 0.4729, 0.3227], ["N", "4e", 0, 0.4209, 0.25], ["N", "8f", 0.2172, 0.2501, 0.8507], ["H", "8f", 0.086, 0.3151, 0.8965], ["H", "8f", 0.0969, 0.1496, 0.8936], ["H", "8f", 0.106, 0.31, 0.6655], ["H", "8f", 0.1833, 0.4345, 0.3528], ["H", "8f", 0.2341, 0.3029, 0.656]], "relaxed_in": "r²SCAN+rVV10", "starting_structure": "a measured one from the Crystallography Open Database"}, "ground_state": {"method": "r²SCAN+rVV10", "program": "our DFT code", "energy_above_hull_meV_per_atom": 304, "magnetic_order_without_4f_moments": "none"}, "notes_on_the_results": {"notes": ["The basins leave out 5% of the cell, where the density is under 0.001 electrons per bohr³."]}, "run_times": {"this_property": ["Our DFT code, r²SCAN+rVV10 single point with Bader charges (66 atoms, 60 k-points): 50 s on 16 vCPUs (AMD EPYC)."]}}